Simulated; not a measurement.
{"formula": "C2H4N8O2Rb2", "space_group": "P2_1/c", "property": "Seebeck coefficient against doping and temperature", "of": {"carriers": "holes"}, "method": {"name": "Boltzmann equation at a constant relaxation time, on r²SCAN's bands with spin–orbit coupling and without rVV10", "program": "The DFT code and BoltzTraP2 26.3.1", "known_error": "In our only tests with gaps over 1 eV in r²SCAN, on three oxides and TiCoSb, whose gaps reach 2.2 eV, it fell short of all 14 measured coefficients, typically by a third. Our checks add no k-points between the lines that a note describes, so a value can occasionally be off by several times what they show, above all where many bands cross near an edge, as in a supercell."}, "notes": ["Each mass is that of one parabolic band with as many holes and the same conductivity or Seebeck coefficient.", "While one sign of carrier conducts, the coefficient depends on how the relaxation time changes with energy, and not on its length. The second set of values has scattering in proportion to the density of states, which in doped crystals missed measurements by more, nearly always falling short, and sometimes had the wrong sign.", "The highest power factor is sought among the dopings of 10¹⁷ to 10²¹ per cm³ that give the coefficient the carriers' own sign, and leave the Fermi level within 0.5 eV of the gap.", "Doping only moves the Fermi level in the static crystal's bands, which is crude at 10²¹ per cm³. Phonon drag and polarons are left out, and whether the crystal can be so doped or so heated isn't calculated.", "The remaining notes are on the crystal's structure and ground state.", "The gap in r²SCAN+rVV10 is typically 20 to 30% too narrow, by our tests."], "caution": "Some of these results are doubtful; see the notes after them.", "values": {"net_doping_per_cm3": [1e+18, 1e+19, 1e+20, 1e+21], "seebeck_coefficient_microvolt_per_K": {"300 K": [726, 528, 328, 120], "600 K": [756, 558, 358, 151], "900 K": [770, 572, 373, 166]}, "seebeck_coefficient_with_scattering_by_density_of_states_microvolt_per_K": {"300 K": [766, 568, 368, 155], "600 K": [790, 591, 392, 182], "900 K": [798, 599, 400, 190]}, "seebeck_coefficient_by_axis_microvolt_per_K": {"best conducting": {"300 K": [729, 530, 330, 121], "600 K": [757, 558, 359, 152], "900 K": [771, 572, 373, 166]}, "second": {"300 K": [646, 448, 247, 27], "600 K": [678, 479, 279, 66], "900 K": [698, 499, 300, 89]}, "third": {"300 K": [676, 477, 278, 76], "600 K": [718, 520, 321, 119], "900 K": [744, 545, 347, 146]}}, "conductivity_over_relaxation_time_1e18_per_ohm_m_s": {"300 K": [0.0055, 0.055, 0.55, 5.3], "600 K": [0.0052, 0.052, 0.52, 5.0], "900 K": [0.0049, 0.049, 0.49, 4.7]}, "conductivity_over_relaxation_time_by_axis_1e18_per_ohm_m_s": {"best conducting": {"300 K": [0.016, 0.16, 1.6, 16], "600 K": [0.015, 0.15, 1.5, 15], "900 K": [0.015, 0.15, 1.5, 14]}, "second": {"300 K": [0.0004, 0.004, 0.037, 0.19], "600 K": [0.0002, 0.002, 0.019, 0.12], "900 K": [0.00013, 0.0013, 0.013, 0.09]}, "third": {"300 K": [2.8e-05, 0.00028, 0.0027, 0.019], "600 K": [1.9e-05, 0.00019, 0.0018, 0.015], "900 K": [1.5e-05, 0.00015, 0.0015, 0.013]}}, "fermi_level_below_the_valence_band_top_eV": {"300 K": [-0.17, -0.11, -0.05, 0.03], "600 K": [-0.37, -0.25, -0.13, 0.01], "900 K": [-0.58, -0.4, -0.22, -0.01]}, "conductivity_mass_in_electron_masses": {"300 K": [5.1, 5.1, 5.2, 5.3], "600 K": [5.4, 5.4, 5.5, 5.6], "900 K": [5.8, 5.8, 5.8, 6.0]}, "seebeck_mass_in_electron_masses": {"300 K": [6.1, 6.1, 5.9, 4.5], "600 K": [3.8, 3.8, 3.7, 3.1], "900 K": [2.8, 2.8, 2.8, 2.4]}, "highest_power_factor_over_relaxation_time_1e10_W_per_m_K2_s": {"300 K": 9.2, "600 K": 12, "900 K": 13}, "doping_at_that_power_factor_per_cm3": {"300 K": 5e+20, "600 K": 7e+20, "900 K": 8e+20}, "seebeck_coefficient_at_that_power_factor_microvolt_per_K": {"300 K": 185, "600 K": 191, "900 K": 191}, "gap_of_these_bands_eV": 4.44}, "structure": {"cell": {"a": 4.022, "b": 11.275, "c": 9.84, "beta": 92.63}, "sites": [["Rb", "4e", 0.2357, 0.0962, 0.1706], ["C", "4e", 0.0856, 0.5559, 0.994], ["O", "4e", 0.2731, 0.0903, 0.8703], ["N", "4e", 0.1039, 0.617, 0.8778], ["N", "4e", 0.2467, 0.6115, 0.0976], ["N", "4e", 0.2832, 0.7131, 0.9114], ["N", "4e", 0.3665, 0.7096, 0.042], ["H", "4e", 0.1515, 0.1059, 0.7832], ["H", "4e", 0.405, 0.1626, 0.8886]], "relaxed_in": "r²SCAN+rVV10", "starting_structure": "a calculated one from the Materials Cloud three-dimensional crystals database, as copied in the data set Massive Atomic Diversity"}, "ground_state": {"method": "r²SCAN+rVV10", "program": "dft", "energy_above_hull_meV_per_atom": 162, "magnetic_order": "none"}, "notes_on_the_results": {"notes": ["The holes are so heavy that they may hop rather than move in bands, which the calculation assumes.", "The bands have a gap of 4.44 eV, against a gap of 4.44 eV without spin–orbit coupling.", "Within 0.3 eV of their top, the valence bands have maxima at the zone-boundary point k = (0.5, 0, 0) (one valley) and at the zone-boundary point k = (0.5, 0, −0.5) (one valley). Here k is in the reciprocal axes of the conventional cell. Valleys with a barrier of under 15 meV between them count as one. Where two bands cross, the interpolation can make the crossing look like a valley.", "The sums count the calculated bands' states within 1.2 eV of the band edges, with BoltzTraP2's limit on the Fermi function's argument (fd._FD_XMAX) set to 60. For the second set, our script finds the mean squared velocity at each energy in bins of 0.005 meV, on up to eight randomly shifted k-meshes.", "BoltzTraP2 interpolated the bands from 477 k-points that symmetry leaves distinct, and misses further points near the edges by about 1 meV. The crystal's lattice planes lie up to 11.3 Å apart, so each k-point near a band edge was put on a line of 16 across the zone, at right angles to those planes. As a check, the sums were repeated with lines of half as many, and with a Fourier series that is smoother from one line to the next, each time with other random shifts. That changes the given tables of Seebeck coefficients and conductivities by 4% or less, with a coefficient's size taken as at least 86 μV/K and at most 500.", "The values without an axis are for grains of all orientations side by side. In so low a symmetry the axes are the conductivity's principal ones, which are found anew at each doping and temperature. It can conduct under 5% as well along the second and along the third as it does at best, so the coefficient there is of little use."]}, "run_times": {"this_property": ["r²SCAN single point (36 atoms, 20 k-points): 16 s on 4 vCPUs (AMD EPYC).", "r²SCAN single point (36 atoms, 84 k-points): 13 s on 16 vCPUs (AMD EPYC).", "r²SCAN single point with band energies, 2 runs (36 atoms, 20 k-points): 11 s (bands at 15 k-points) and 21 s (bands at 67 k-points) on 16 vCPUs (AMD EPYC).", "r²SCAN+SOC single point with band energies, 2 runs (36 atoms, 20 k-points): 61 s (bands at 33 k-points) and 2.5 min (bands at 113 k-points) on 16 vCPUs (Intel Xeon).", "r²SCAN+SOC single point with band energies, 2 runs (36 atoms, 20 k-points): 4.0 min (bands at 189 k-points) and 5.8 min (bands at 188 k-points) on 16 vCPUs (Intel Xeon).", "BoltzTraP2, band interpolation and Boltzmann transport, 3 runs (36 atoms, 16 bands): from 25 s (265 irreducible k-points) to 37 s (477 irreducible k-points) on 4 vCPUs (AMD EPYC), summing to 95 s.", "BoltzTraP2, band interpolation and search for valleys (36 atoms, 16 bands, 106 irreducible k-points): 2 s on 4 vCPUs (Intel Xeon).", "Together these used 3.9 vCPU-hours."]}}